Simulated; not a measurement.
{"formula": "MnCrTiO6", "space_group": "P4_2nm", "property": "band gap and magnetic moments under pressure", "method": {"name": "r²SCAN+U (U = 1.7 eV on Mn, 1 eV on Cr and 1.4 eV on Ti), from cells of slightly less and more volume with the shape and atoms relaxed, at 0 K", "program": "dft", "known_error": "In our tests of r²SCAN on nine mostly stiff crystals without moments, the gap's dE/d ln V was on average 1.0 eV from the measured one and its dE/dP 7 meV per GPa, though a soft crystal's error per GPa can be many times that, and those tests say nothing of a magnet's slopes."}, "notes": ["The remaining notes are on the crystal's structure and ground state.", "In our tests on oxides, the gap in r²SCAN with a U missed measured ones by 0.5 eV on average, and was about as often too wide as too narrow.", "r²SCAN+U can choose the wrong magnetic order, or give one to a crystal that really has none."], "caution": "Some of these results are doubtful; see the notes after them.", "structure": {"cell": {"a": 4.472, "c": 8.767}, "sites": [["Mn", "2a", 0, 0, 0], ["Cr", "2a", 0, 0, 0.3334], ["Ti", "2a", 0, 0, 0.6631], ["O", "4c", 0.1913, 0.1913, 0.1658], ["O", "4c", 0.1997, 0.1997, 0.8358], ["O", "4c", 0.2002, 0.2002, 0.4991]], "relaxed_in": "r²SCAN+U (U = 1.7 eV on Mn, 1 eV on Cr and 1.4 eV on Ti)", "starting_structure": "a calculated one from the Alexandria database"}, "values": {"gap_slope_with_pressure_meV_per_GPa": 7.8, "gap_slope_with_log_volume_eV": -1.88, "least_direct_gap_slope_with_log_volume_eV": -1.88, "log_moment_slope_with_log_volume": 0.71, "hydrostatic_bulk_modulus_GPa": 242}, "ground_state": {"method": "r²SCAN+U", "program": "dft", "energy_above_hull_meV_per_atom": 37, "band_gap_eV": 0.3, "magnetic_order": "ferromagnetic", "kind_of_order_is_decided_in_this_method": false}, "notes_on_the_results": {"notes": ["With 1% less and more volume (steps of 0.01 in ln V), and the shape and atoms relaxed, in the same magnetic order, the pressure changes by +2.48 and −2.36 GPa, which is a bulk modulus of 242 GPa. Each 1% of volume changes a by 0.38% and c by 0.24%.", "The r²SCAN+U gap changes by +18 meV when squeezed and by −19 meV when stretched, so dE/d ln V is −1.88 eV and dE/dP is 7.8 meV per GPa.", "The gap stays direct, so the least direct gap has nearly the same slope.", "The integral of the spin density's size, which is 0.64 μB per atom, changes by −0.69% when squeezed and by +0.74% when stretched, so d ln m/d ln V is 0.71. The net moment doesn't change.", "Its elastic constants didn't settle whether the structure is mechanically stable, and these results are for it with its symmetry kept.", "The remaining notes are on the crystal's structure and ground state.", "The magnetic order is undecided, since the lowest states are too close to rank with confidence.", "The gap depends on the order: in r²SCAN+U and on the same k-points, another state, with opposed spins and no net moment, has a gap that is 0.46 eV wider."]}, "run_times": {"this_property": ["r²SCAN+U relaxation in a fixed cell, 5 runs (18 atoms, 216 k-points, spin-polarised): from 16 s (1 step) to 33 s (4 steps) on 16 vCPUs (AMD EPYC), summing to 2.0 min.", "r²SCAN+U single point with band energies, 3 runs (18 atoms, 216 k-points, spin-polarised): from 25 s (bands at 86 k-points) to 31 s (bands at 92 k-points) on 16 vCPUs (AMD EPYC), summing to 87 s.", "Together these used 55 vCPU-minutes."]}}